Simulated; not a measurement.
{"formula": "PuNiC2", "space_group": "Amm2", "property": "relaxed structure and formation energy", "method": {"name": "r²SCAN", "program": "dft", "known_error": "On compounds of Pa to Cm in our tests, with or without rVV10, it missed over 50 measured formation enthalpies by 0.07 to 0.08 eV per atom and 147 volumes by 2.2% on average."}, "notes": ["A learned potential took the relaxation's first steps, and DFT finished it. No distortion of lower symmetry was looked for, except any that an order of spins or orbitals brings, so the crystal may be unstable against one.", "The values with spin–orbit coupling rest on a further run, with no atom moved and the spins started along c. All the others leave it out. With Pa to Cm we haven't tested the coupling's effect on the formation energy against measurement, and it can differ much between functionals and between programs.", "The hull is built from a list of measured and predicted phases of these elements, in the same method. Most of those were relaxed by a learned potential and then loosely by DFT, which in a few left the potential's cell as it was.", "In our tests the cohesive energies of 22 transition metals missed by 0.4 eV per atom on average, and a compound carries its elements' errors in proportion.", "In our tests the cohesive energies of Th to Cm missed by up to 1 eV per atom.", "The density takes Pu's mass number as 244.", "The states at the Fermi level are averaged over about 0.1 eV.", "Our list of phases has no other structure of this formula, so none was compared.", "A partly filled 5f shell has several states in r²SCAN, and a calculation can end in one that is up to 0.1 eV per atom above the lowest, with another gap and another ranking of the magnetic orders. In our tests, r²SCAN's volumes for metals with moments on plutonium ran from 6% too small to 10% too large.", "The moments on plutonium are the spins alone, without the orbital moment, which opposes the spin and is usually as large or larger. The real moments on plutonium, and their order, may be quite different, and in many such metals they vanish. With five 5f electrons plutonium's real moment is about 1 μB at most, and with six it is zero, so a larger spin here doesn't mean a larger real moment.", "Plutonium has no stable isotope, so this crystal is radioactive.", "DFT can miss strong correlation in the 5f bands of plutonium, so the real states at the Fermi level may be quite different.", "r²SCAN can give a metal moments that are too large, or that the real one lacks, and can choose the wrong order."], "caution": "Some of these results are doubtful; see the notes after them.", "values": {"formation_energy_eV_per_atom": -0.234, "energy_above_hull_meV_per_atom": 0, "cohesive_energy_eV_per_atom": 6.01, "band_gap_eV": 0.0, "states_at_fermi_level_per_eV_per_atom": 0.46, "unenhanced_sommerfeld_coefficient_mJ_per_K2_per_mol_of_atoms": 1.09, "density_g_per_cm3": 10.69, "volume_Å3_per_atom": 12.69, "magnetic_order": "antiferromagnetic", "kind_of_order_is_decided_in_this_method": true, "net_moment_μB_per_formula_unit": 0.0, "formation_energy_with_spin_orbit_eV_per_atom": -0.225, "band_gap_with_spin_orbit_eV": 0.0, "states_at_fermi_level_with_spin_orbit_per_eV_per_atom": 0.66, "dimensions_of_bonding": 3, "is_polar": true, "nearest_neighbours_Å": {"C–C": 1.38, "Ni–C": 1.95, "Pu–C": 2.69}, "neighbours": {"Pu": "8 C (4 at 2.69 and 4 at 2.72 Å) and 6 Ni (2 at 3.00 and 4 at 3.01 Å)", "Ni": "4 C (2 at 1.95 and 2 at 1.97 Å) and 6 Pu (2 at 3.00 and 4 at 3.01 Å)", "C": "1 C at 1.38 Å, 2 Ni at 1.95 and 1.97 Å and 4 Pu (2 at 2.69 and 2 at 2.72 Å)"}, "shortest_distances_of_other_pairs_Å": {"Pu–Pu": 3.75, "Ni–Ni": 3.75}, "lowest_mixture_of_other_formulas": [{"formula": "PuC2", "space_group": "C2/m", "share_of_atoms": 0.6, "formation_energy_eV_per_atom": -0.261, "structure_is_from": "the Materials Project"}, {"formula": "PuNi5", "space_group": "P6/mmm", "share_of_atoms": 0.3, "formation_energy_eV_per_atom": -0.219}, {"formula": "C", "share_of_atoms": 0.1}], "energy_above_that_mixture_meV_per_atom": -12}, "structure": {"cell": {"a": 3.747, "b": 4.53, "c": 5.982}, "sites": [["Pu", "2a", 0, 0, 0], ["Ni", "2b", 0.5, 0, 0.3908], ["C", "4e", 0.5, 0.1518, 0.6996]], "relaxed_in": "r²SCAN", "before_relaxation": {"source": "a calculated one from the Materials Project", "space_group": "Amm2", "cell": {"a": 3.676, "b": 4.52, "c": 6.039}, "sites": [["Pu", "2a", 0, 0, 0], ["Ni", "2b", 0.5, 0, 0.391], ["C", "4e", 0.5, 0.1527, 0.6972]]}}, "notes_on_the_results": {"notes": ["Through its 8 C, Pu shares faces with 2 Pu, edges with 4 Pu and 8 Ni, and corners with 8 Pu. Through its 4 C, Ni shares edges with 8 Pu, and corners with 4 Ni (Ni–C–Ni 146°).", "The formation energy is relative to distorted δ-Pu (not its usual form, antiferromagnetic in r²SCAN, unlike the real metal), ferromagnetic fcc Ni and graphite.", "The relaxed crystal is itself among the listed phases, one from the Materials Project, and the Materials Project or the COD lists a sample in its space group.", "Spin–orbit coupling's change in the states at the Fermi level is so large that it may come from a sharp peak in the density of states, and is then unreliable."]}, "run_times": {"relaxation_and_ground_state": ["r²SCAN single point, 7 runs (spin-polarised): from 21 s (4 atoms, 180 k-points) to 2.2 min (8 atoms, 576 k-points, light settings) on 4 vCPUs (AMD EPYC), summing to 8.6 min.", "r²SCAN single point, 6 runs (spin-polarised): from 39 s to 4.0 min (both of those: 16 atoms, 256 k-points, light settings) on 16 vCPUs (AMD EPYC), summing to 7.8 min.", "r²SCAN relaxation, with its SCF unconverged (4 atoms, 720 k-points, spin-polarised): 70 s on 16 vCPUs (AMD EPYC).", "r²SCAN relaxation, 5 runs (spin-polarised): from 91 s (8 atoms, 400 k-points, 7 steps) to 6.2 min (4 atoms, 4,050 k-points, 11 steps) on 16 vCPUs (AMD EPYC), summing to 19 min.", "r²SCAN single point with band energies (8 atoms, 980 k-points, bands at 380 k-points, spin-polarised): 98 s on 16 vCPUs (AMD EPYC).", "r²SCAN single point with density of states (8 atoms, 180 k-points, 1,440-point k-mesh for the density of states, spin-polarised): 24 s on 16 vCPUs (AMD EPYC).", "r²SCAN+SOC single point with density of states (8 atoms, 180 k-points, 1,440-point k-mesh for the density of states): 3.6 min on 16 vCPUs (AMD EPYC).", "Together these used 9.5 vCPU-hours."]}}